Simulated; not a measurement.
{"formula": "Cr5Si3", "space_group": "I4/mcm", "property": "relaxed structure and ground state", "method": {"name": "vdW-DF3-opt2", "program": "VASP 6.6.1", "in_general": "The crystal is relaxed with density functional theory in VASP, a plane-wave PAW code, using vdW-DF3-opt2, a nonlocal van der Waals functional, with spin. DFT starts from a learned potential's guess (PET-MAD or PET-OMat) where that lies near the starting structure, and from the starting structure too where the guess goes far. A few collinear magnetic orders are tried wherever a moment survives, and the relaxation keeps the starting symmetry unless such an order lowers it. All this is at 0 K, for perfectly ordered crystals, without zero-point energy, spin–orbit coupling or a Hubbard U. VASP gives the energies, forces and stresses, and our own optimiser moves the atoms and the cell, with the stress corrected for the finite cutoff."}, "structure": {"cell": {"a": 9.031, "c": 4.554}, "sites": [["Cr", "4b", 0, 0.5, 0.25], ["Cr", "16k", 0.0762, 0.2287, 0], ["Si", "4a", 0, 0, 0.25], ["Si", "8h", 0.1674, 0.6674, 0]], "relaxed_in": "vdW-DF3-opt2", "starting_structure": "a measured one from the Crystallography Open Database", "before_relaxation": {"space_group": "I4/mcm", "cell": {"a": 9.17, "c": 4.636}, "sites": [["Cr", "4b", 0, 0.5, 0.25], ["Cr", "16k", 0.075, 0.224, 0], ["Si", "4a", 0, 0, 0.25], ["Si", "8h", 0.165, 0.665, 0]]}}, "values": {"volume_Å3_per_atom": 11.61, "density_g_per_cm3": 6.15, "formation_energy_eV_per_atom": -0.289, "band_gap_eV": 0.0, "magnetic_order": "none"}, "measured": ["Measured at an unlisted temperature: a = 9.170 Å and c = 4.636 Å (Dauben et al., Journal of Physical Chemistry 60, 443, 1956; COD 1527284). The relaxed volume is 4.7% smaller. In the measured cell, the relaxed fractional coordinates put every atom within 0.05 Å of its measured place."], "notes_on_the_results": {"notes": ["Relaxed Cr₅Si₃: space group I4/mcm, 16 atoms in the primitive cell, 11.61 Å³ per atom, 6.15 g/cm³", "Neighbours: Cr1 has 10 Cr (2 at 2.28 and 8 at 2.79 Å) and 4 Si at 2.42 Å. Cr2 has 6 Si at 2.38 to 2.60 Å and 9 Cr at 2.49 to 3.08 Å. Si1 has 2 Si at 2.28 Å and 8 Cr at 2.46 Å. Si2 has 10 Cr at 2.38 to 2.60 Å.", "Formation energy: −0.289 eV per atom, from antiferromagnetic bcc Cr (space group Im-3m) and Si (space group Fd-3m).", "Magnetism: no moments. No lower state came from starting with parallel or opposed spins.", "Band gap (vdW-DF3-opt2): none, so it is a metal. The density of states at the Fermi level, averaged over about 0.1 eV, is 0.86 per eV per atom."]}, "run_times": {"this_calculation": ["VASP, vdW-DF3-opt2 single point, 27 runs: from 50 s (16 atoms, 24 k-points, spin-polarised, light settings) to 20 min (32 atoms, 80 k-points, spin-polarised, light settings) on 32 vCPUs, summing to 2.8 h.", "The learned potential PET-OMat, finite-difference Hessian to precondition DFT's relaxation, 3 runs (16 atoms): 7 to 12 s each on 4 vCPUs (AMD EPYC), summing to 28 s.", "VASP, vdW-DF3-opt2 relaxation, 3 runs (16 atoms, 160 k-points): from 4.9 min (4 steps) to 25 min (spin-polarised, 6 steps) on 32 vCPUs, summing to 53 min.", "VASP, vdW-DF3-opt2 single point with band energies (16 atoms, 320 k-points, bands at 82 k-points): 4.6 min on 32 vCPUs (AMD EPYC).", "Together these used 119 vCPU-hours."]}}